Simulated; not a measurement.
{"formula": "Ca3LaMg2", "space_group": "Pmc2_1", "property": "relaxed structure and formation energy", "method": {"name": "r²SCAN", "program": "dft", "known_error": "On alloys and other crystals with few anions or none in our tests, it missed measured formation enthalpies by 0.05 eV per atom and volumes by 1.5% on average. Its competing phases and elements may have used any of our builds. Put on one zero, their energies agreed within 0.13 meV per atom in nine of ten, but about one magnetic run in fifty ended in another state."}, "notes": ["A learned potential took the relaxation's first steps, and DFT finished it. No distortion of lower symmetry was looked for, except any that an order of spins or orbitals brings, so the crystal may be unstable against one.", "The hull is built from a list of measured and predicted phases of these elements, in the same method. Most of those were relaxed by a learned potential and then loosely by DFT, which in a few left the potential's cell as it was.", "The states at the Fermi level are averaged over about 0.1 eV.", "A label such as Ca1 counts that element's sites, in the structure's order.", "The formation energy is relative to fcc Ca, double hcp La and hcp Mg.", "Our list of phases has no other structure of this formula, so none was compared."], "caution": "Some of these results are doubtful; see the notes after them.", "structure": {"cell": {"a": 5.624, "b": 10.486, "c": 7.103}, "sites": [["Ca", "2a", 0, 0.0416, 0], ["Ca", "2a", 0, 0.3133, 0.3718], ["Ca", "2b", 0.5, 0.1836, 0.7235], ["La", "2b", 0.5, 0.465, 0.0956], ["Mg", "2a", 0, 0.3606, 0.8497], ["Mg", "2b", 0.5, 0.1452, 0.2417]], "relaxed_in": "r²SCAN", "before_relaxation": {"source": "a calculated one from the Alexandria database", "space_group": "Pmc2_1", "cell": {"a": 5.578, "b": 10.47, "c": 7.089}, "sites": [["Ca", "2a", 0, 0.0397, 0], ["Ca", "2a", 0, 0.3143, 0.3725], ["Ca", "2b", 0.5, 0.1843, 0.7236], ["La", "2b", 0.5, 0.4652, 0.0947], ["Mg", "2a", 0, 0.3603, 0.8509], ["Mg", "2b", 0.5, 0.146, 0.2409]]}}, "values": {"formation_energy_eV_per_atom": -0.026, "energy_above_hull_meV_per_atom": 54, "cohesive_energy_eV_per_atom": 2.29, "band_gap_eV": 0.0, "states_at_fermi_level_per_eV_per_atom": 1.12, "unenhanced_sommerfeld_coefficient_mJ_per_K2_per_mol_of_atoms": 2.65, "density_g_per_cm3": 2.44, "volume_Å3_per_atom": 34.91, "magnetic_order": "ferromagnetic", "kind_of_order_is_decided_in_this_method": false, "net_moment_μB_per_formula_unit": 0.4, "dimensions_of_bonding": 3, "is_polar": true, "nearest_neighbours_Å": {"Ca–Mg": 3.42, "La–Mg": 3.49}, "neighbours": {"Ca1": "5 Mg (2 at 3.47, 1 at 3.51 and 2 at 3.89 Å) and 8 Ca at 3.66 to 4.00 Å", "Ca2": "5 Mg at 3.42 to 3.74 Å, 4 La (2 at 3.78 and 2 at 3.98 Å) and 4 Ca (1 at 3.83, 1 at 3.88 and 2 at 4.00 Å)", "Ca3": "5 Mg (2 at 3.45, 2 at 3.49 and 1 at 3.70 Å), 6 Ca (2 at 3.74 and 4 at 4.00 Å) and 2 La at 3.80 and 3.96 Å", "La": "5 Mg (2 at 3.49, 1 at 3.51 and 2 at 3.81 Å), 2 La at 3.63 Å and 6 Ca at 3.78 to 3.98 Å", "Mg1": "6 Ca at 3.42 to 3.74 Å and 4 La (2 at 3.49 and 2 at 3.81 Å)", "Mg2": "9 Ca at 3.45 to 3.89 Å and 1 La at 3.51 Å"}, "lowest_mixture_of_other_formulas": [{"formula": "CaLaMg2", "space_group": "Fm-3m", "share_of_atoms": 0.667, "formation_energy_eV_per_atom": -0.12, "structure_is_from": "the Materials Project"}, {"formula": "Ca", "share_of_atoms": 0.333}], "energy_above_that_mixture_meV_per_atom": 54}, "notes_on_the_results": {"notes": ["The magnetic order is undecided, since the lowest states are too close to rank with confidence. DFT often gives a metal weak moments that the real one lacks, so this one's may not be real."]}, "run_times": {"relaxation_and_ground_state": ["The learned potential PET-MAD, first guess at the structure, which DFT may not use (12 atoms): 15 s on 4 vCPUs (AMD EPYC).", "r²SCAN single point, 3 runs (12 atoms): from 24 s (80 k-points, light settings) to 72 s (24 k-points, spin-polarised) on 4 vCPUs (AMD EPYC), summing to 2.6 min.", "r²SCAN single point, 9 runs: from 17 s (12 atoms, 96 k-points, spin-polarised, light settings) to 86 s (24 atoms, 48 k-points, spin-polarised, light settings) on 16 vCPUs (AMD EPYC), summing to 5.4 min.", "r²SCAN relaxation (12 atoms, 96 k-points, spin-polarised, 4 steps): 49 s on 16 vCPUs (AMD EPYC).", "r²SCAN single point with band energies (12 atoms, 224 k-points, bands at 127 k-points, spin-polarised): 83 s on 16 vCPUs (AMD EPYC).", "Together these used 2.2 vCPU-hours."]}}